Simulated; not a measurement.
{"step": "AlCl2I* → AlClI* + Cl*", "face": "NiAl(110)", "about": "Part of a network of reactions for the thermal atomic layer deposition of NiAl on itself. The slab was cut from the crystal at rev-vdW-DF2's lattice (a = 2.881 Å), and is 6.2 Å thick, with its lowest 50% of atoms held and Al and Ni outermost. In rev-vdW-DF2 it had the lowest surface energy of 8 endings of 5 low-index faces that aren't polar, each in its smallest cell, at chemical potentials midway between those of the film's equilibria with its two neighbouring solids. In rev-vdW-DF2's tests of this slab with Cl, CO and an adatom, a finer k-mesh than the energies' moved an energy of adsorption by up to 0.02 eV (1.2%), a wider cell (where the site was the same) by 0.01 eV (1.1%), and more held layers by 0.04 eV (2.9%), where the percentages are of those energies' mean size.", "method": "Plane-wave PAW DFT in our DFT code. rev-vdW-DF2 made the structures and vibrations, from starts that learned potentials proposed, and r²SCAN+rVV10, optB88-vdW and RPBE are single points on those structures. optB88-vdW is close kin to rev-vdW-DF2, so their agreement shows little, and RPBE has no dispersion, so it binds large fragments too weakly. A star marks what is adsorbed. Each fragment is alone in its cell on a clean face, where a film that grows is crowded and rough. Energies are electronic, with no zero-point energy unless they say so. The slab is Al32Ni32, with its lowest 32 atoms held, in a cell of 0.94 nm² by 22.5 Å, with a dipole correction. Its k-mesh is 2×2 shifted for structures and 3×3 for energies, which are extrapolated from a Gaussian smearing of 0.2 eV. Each energy had a search for lower electronic states. rev-vdW-DF2's also tested for a magnet, and the other methods have spin only where it found one. Wavenumbers are with the slab held still, so by the reduced mass the stretch of a bond to one of its atoms is too low, by up to about half where that atom is much the lighter. Reactants and products are each at their lowest found, and apart, from runs that aren't among those timed here. Free molecules and solids were relaxed in rev-vdW-DF2 too, in cells and meshes of their own, and each method has one cutoff for them and the slab. Atoms count as bonded within 1.22 times the sum of their covalent radii plus 0.1 Å, and hollows of different stacking aren't told apart.", "search": "The learned potential PET-MAD began 18 scans and 40 guesses with the bonds half made, and refined the lowest, which it also tried at 24 other places. Another learned potential climbed from 32 copies of the lowest tops. DFT tried 3 of the lowest paths, and a lower one may exist. Moves between sites and conformers are taken to be faster than the step. One calculator jumped between all these structures, which is the likely cause of any warning on its trajectory's energy.", "known_errors": ["Against 15 barriers of small molecules on Ru, Rh, Ir and NiAl, derived from measurements (three are those of functionals that match molecular beams, one of them RPBE), the mean absolute error was 0.41 eV (46% of the mean size) in rev-vdW-DF2, 0.50 (55%) in r²SCAN+rVV10, 0.35 (39%) in optB88-vdW and 0.16 (18%) in RPBE. On average rev-vdW-DF2 put the 7 from the gas 0.56 eV (77%) too low, the 5 splittings on the surface 0.29 eV (31%) too low and the 3 recombinations 0.28 eV (22%) too high. In rev-vdW-DF2, 29 differences between them of over 0.2 eV (0.87 on average) were 58% off, and 86% had the right sign. So rev-vdW-DF2 missed our pass mark (0.2 eV and 25%, with differences under 50% off and 85% right in sign). RPBE met it. Trends between faces are barely tested. No measured case had a halogen, a precursor or a large ligand, or was on Mo or a silicide.", "In all 26 whole reactions that were checked against tabulated enthalpies (of metal halides, carbonyls and RuO₄), all four methods put the way from the gaseous precursor to the film too far uphill, by a mean 1.6 to 1.9 eV a molecule (47% to 57% of the mean size). Their spread doesn't show this error, and how it's shared among the steps is unknown.", "A random 162 steps were searched again on PET-MAD alone, about three times as hard and from another seed. In rev-vdW-DF2 its top was over 0.1 eV lower (about 14% of a typical barrier) in 24, and that much higher in 11. Only 10 of the lower ones were converged saddles that lead to the products, and those were at most 0.5 eV lower.", "As a test of the program alone, VASP made r²SCAN+rVV10 single points on the same structures for 1099 steps of smaller fragments without spin. Its barriers differed from our DFT code's by a mean 0.004 eV (0.6% of their mean size), and by at most 0.03."], "outcome": "The top is a saddle that was converged on DFT's forces, with a negative curvature along its mode. DFT relaxations from its two sides gave the structures before and after it. Those could stop at 0.05 eV/Å, so either may be a shelf and no true minimum.", "top_above_the_reactants_eV": {"rev-vdW-DF2": 0.48, "r²SCAN+rVV10": 0.5, "optB88-vdW": 0.47, "RPBE": 0.45, "range": "0.05 eV, 11% of their mean size (0.03 eV without RPBE)"}, "top_above_the_free_molecule_eV": {"rev-vdW-DF2": -1.34, "r²SCAN+rVV10": -1.49, "optB88-vdW": -1.37, "RPBE": -0.33, "range": "1.16 eV, 102% of their mean size (0.15 eV without RPBE)", "signs": "agree"}, "reaction_energy_eV": {"rev-vdW-DF2": 0.27, "r²SCAN+rVV10": 0.18, "optB88-vdW": 0.31, "RPBE": 0.29, "range": "0.13 eV, 50% of their mean size (0.13 eV without RPBE)", "signs": "agree"}, "rates": {"about": "By transition-state theory, at kT/h over the highest in free energy of the top and the two sides, with no tunnelling, diffusion or count of equivalent paths. Where two fragments meet, a constant is per site, and is to be multiplied by both coverages. The adsorbate's atoms vibrate harmonically on a rigid slab, with imaginary modes and those under 50 cm⁻¹ raised to that, which understates the entropy of what is loosely bound.", "°C": [200, 300, 400], "forward": {"rev-vdW-DF2_zero_point_change_to_the_top_eV": -0.01, "rev-vdW-DF2_prefactor_over_the_top_at_300_°C_per_s": "4.9e+12", "log10_rate_constant_per_s": {"rev-vdW-DF2": [7.6, 8.5, 9.2], "r²SCAN+rVV10": [7.5, 8.4, 9.1], "optB88-vdW": [7.8, 8.7, 9.3], "RPBE": [8.0, 8.9, 9.4], "range": [0.5, 0.5, 0.3], "range_without_RPBE": [0.3, 0.3, 0.2]}}, "backward": {"rev-vdW-DF2_zero_point_change_to_the_top_eV": -0.01, "rev-vdW-DF2_prefactor_over_the_top_at_300_°C_per_s": "3.7e+12", "log10_rate_constant_per_s": {"rev-vdW-DF2": [10.3, 10.7, 11.0], "r²SCAN+rVV10": [9.2, 9.8, 10.2], "optB88-vdW": [11.0, 11.3, 11.5], "RPBE": [11.0, 11.3, 11.5], "range": [1.8, 1.5, 1.3], "range_without_RPBE": [1.8, 1.5, 1.3]}}, "from_the_gas": {"about": "Of an ideal gas that is trapped at every collision, and then either leaves or takes this step, on 15 sites a nm².", "collisions_per_site_and_s_at_10_Pa": [5400.0, 4900.0, 4500.0], "log10_chance_per_collision": {"rev-vdW-DF2": [0.0, 0.0, 0.0], "r²SCAN+rVV10": [0.0, 0.0, 0.0], "optB88-vdW": [0.0, 0.0, 0.0], "RPBE": [-1.3, -1.7, -2.0], "range": [1.3, 1.7, 2.0], "range_without_RPBE": [0.0, 0.0, 0.0]}}}, "in_rev-vdW-DF2": {"apart": {"AlCl2I*": "Al to 2 Al and 1 Ni; Cl to 1 Al; I to 1 Ni", "AlClI*": "Al to 2 Al and 2 Ni; I to 1 Al", "Cl*": "Cl to 1 Al and 2 Ni"}, "along_the_path": {"before": {"eV_against_the_top_on_the_structures_mesh": -0.49, "parting_Al1–Cl3_Å": 2.24, "bonded": "Al to 2 Al and 1 Ni; Cl to 1 Al; I to 1 Al and 1 Ni"}, "top": {"eV_against_the_top_on_the_structures_mesh": 0.0, "parting_Al1–Cl3_Å": 3.35, "bonded": "Al to 2 Al and 1 Ni; Cl to 1 Al; I to 1 Al"}, "after": {"eV_against_the_top_on_the_structures_mesh": -0.25, "parting_Al1–Cl3_Å": 4.76, "bonded": "Al to 2 Al and 2 Ni; Cl to 1 Al and 1 Ni; I to 1 Al"}}, "at_the_top": {"bonds_to_the_slab_Å": {"Al1–Ni(s)": [2.26], "Al1–Al(s)": [3.15, 3.17], "Cl3–Al(s)": [2.27], "I4–Al(s)": [3.02]}, "own_bonds_Å": {"Al1–Cl2": 2.12, "Al1–I4": 2.61}, "bader_charge_e": -0.3, "bader_charges_e": {"Al1": 1.92, "Cl2": -0.81, "Cl3": -0.76, "I4": -0.65}, "work_function_eV": {"clean": 4.89, "with_it": 5.28}, "d_band_centre_of_the_bonded_atoms_when_clean_eV": -1.53, "largest_move_of_a_slab_atom_Å": 0.09, "wavenumbers_cm-1": "69i 21 23 31 53 59 84 110 166 243 310 516", "structure_Å": "Al1 0.00 0.00 2.08; Cl2 -0.44 1.41 3.59; Cl3 3.35 0.21 2.10; I4 0.50 -2.35 3.09; Al(s) 2.40 0.05 0.04; Al(s) 0.76 -2.34 0.08; Ni(s) -0.08 0.06 -0.18"}}, "notes": ["No barrier was sought between the gas and its adsorbed state."], "doubts": ["Some of these results are doubtful; see the notes after them."], "notes_on_the_results": {"doubts": ["AlCl2I* has a pose 0.21 eV lower in rev-vdW-DF2 that counts as broken, though its Al–I distance is only 3.42 Å, so its energy depends on where a bond is taken to end."]}, "run_times": ["a search for a fragment's poses with the learned potential PET-MAD (68 atoms): 414 s on 16 vCPUs (AMD EPYC).", "a search for a step's saddles with the learned potential PET-MAD (68 atoms): 785 s on 16 vCPUs (AMD EPYC).", "rev-vdW-DF2 search for a saddle and its ends in our DFT code, with the learned potential PET-MAD choosing the steps, 2 runs (68 atoms): 413 to 1,129 s each on 16 vCPUs (AMD EPYC).", "rev-vdW-DF2 relaxation of a slab in our DFT code (64 atoms): 23 s on 16 vCPUs (AMD EPYC).", "rev-vdW-DF2 single point on a slab in our DFT code, with a search for lower electronic states, 3 runs (64 to 68 atoms): 11 to 234 s each on 16 vCPUs (AMD EPYC).", "r²SCAN+rVV10 single point on a slab in our DFT code, with a search for lower electronic states, 2 runs (64 to 68 atoms): 71 to 132 s each on 16 vCPUs (AMD EPYC).", "optB88-vdW single point on a slab in our DFT code, with a search for lower electronic states, 2 runs (64 to 68 atoms): 18 to 42 s each on 16 vCPUs (AMD EPYC).", "RPBE single point on a slab in our DFT code, with a search for lower electronic states, 2 runs (64 to 68 atoms): 17 to 32 s each on 16 vCPUs (AMD EPYC).", "searches for saddles and their ends with a learned potential, and not DFT (68 atoms): 18 s on one shared H100.", "rev-vdW-DF2 force constants of an adsorbate by finite differences in our DFT code (68 atoms): 317 s on 16 vCPUs (AMD EPYC)."]}